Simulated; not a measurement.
{"film": "amorphous In–Ga–Zn oxide (In:Ga:Zn = 1:3:6)", "defect": "one added H", "method": "Plane-wave PAW DFT in VASP 6.6.1, with the potentials In_d, Ga_d_GW, Zn, O and H, at 450 eV, in a periodic amorphous cell of about 72 metal atoms, made self-consistent at the one k-point (¼, ¼, ¼). Each run begins with a rough one in PBEsol, which in a charged cell gives a BRMIX warning, as it starts from neutral atoms. Every run is a single point at a structure that r²SCAN relaxed in our DFT code, in a cell that a learned potential had quenched. A defect's structure is a minimum from a search about one site. It needn't be the lowest there, nor its charge the stable one. The cell has one defect for about 100 O, and a uniform background cancels any charge. Its O are matched to the perfect film's by the least movement, which also names any vacant site, and a distance from the defect is from the nearest of that site and its H. r²SCAN and LAK are meta-GGAs, and HSE06 is a screened hybrid. A quadrupole coupling, as NMR sees it, is C_Q = eQV_zz/h, where V_zz is the largest principal value in size of the electric field gradient at the nucleus, with the atoms at rest and no spin. η is that tensor's asymmetry, from 0 to 1, and near 1 the sign of C_Q means little. Q is 2.85783 for ²H, −25.58 for ¹⁷O, 772 for ¹¹⁵In, 107 for ⁷¹Ga and 122 for ⁶⁷Zn, in mb (Pyykkö, Mol. Phys. 116, 1328, 2018), the last good to 8%. The cores are frozen, so their polarisation is left out. The atoms described are any H, any hydroxyl's O, the nearest metal to any H on metal and, where electrons are trapped, the nearby metal or pair of metals whose spheres gain most s electrons in r²SCAN. Beside an H, those must also match the metals that hold the electrons in our DFT code. If that leaves no O or no metal, the most changed one is added, which is that within 4 Å whose 1s level the defect moves most, up or down. In, Ga and Zn count as bonded to O within 2.65, 2.35 and 2.5 Å, and to H within 2.45, 2.2 and 2.25, and H to O within 1.3.", "film's_making": "The film is modelled by 8 cubic, periodic and stoichiometric cells of 154 atoms, with no surface and no hydrogen of their own. A learned potential cooled each from a melt, at 10 K/ps from 1,900 to 700 K, at no pressure. r²SCAN relaxed the cells to zero pressure, though a cube keeps a shear stress of about 1 GPa, and aged them: it put a vacancy (neutral, and +2) or a proton at each O, or a hydride beside each metal atom, relaxed, undid that and relaxed again, and kept any form that was over 0.04 eV lower with no O–O or metal–metal bond. A wider search can still find lower ones. A sputtered or ALD film isn't made so, and its structure may differ.", "known_errors": "Against PySCF's r²SCAN with all electrons in 11 small molecules, the gradients at In, Ga and Zn were on average 10 to 12% too small with the usual potentials, and 2 to 4% with semicore ones, which free the next s and p shells. With either they were about 4% too small at O, and 3% too large at H. In four cells of amorphous InGaZnO₄, semicore potentials raised In's by 10%, Ga's by 9% and Zn's by 4%. No value here is corrected for that. In five defects' cells with the usual potentials, a cutoff of 600 eV or four k-points moved an element's in r²SCAN by under 1% on average. No larger cell was tried, and no second code has repeated a film.", "lab_check": "Against seven measured couplings of Zn, Ga and O in crystalline oxides and hydroxides, r²SCAN's median miss was 20%, which misses our bar of 15%, LAK's 20% and HSE06's 18%. r²SCAN's were 20 to 26% too small at three Ga, 43% at the one Zn, and up to 17% too large at three O. With semicore potentials, which we tried afterwards, its median miss was 18%. We found none at In or H, or in a film.", "series": "Quadrupole couplings: added H atoms in amorphous In–Ga–Zn oxide (In:Ga:Zn = 1:3:6)", "cell": {"name": "cell 6, site 124", "atoms_with_no_defect": "In7 Ga21 Zn42 O84", "side_Å": 12.43, "film's_density_g/cm³": 5.44}, "charge": "−1", "hydrogen_is": "H on metal", "atoms_within_4_Å_of_the_defect_or_described_below,_by_their_numbers_in_this_cell,_xyz_in_Å": "H 154: 0.00 0.00 0.00; Zn 40: 0.13 -1.30 0.97; Zn 59: -1.28 -0.38 -1.26; Ga 7: 1.16 1.34 1.81; O 148: -2.33 -1.09 0.37; O 116: 1.61 -0.42 2.05; O 109: 0.02 -1.38 -2.35; O 117: -1.40 1.56 -1.75; O 124: -0.34 2.36 1.50; O 114: 2.19 1.91 0.35; Zn 61: -1.30 2.77 -0.22; O 137: 0.55 -3.03 0.24; O 149: -0.70 -0.20 3.13; Zn 50: 0.33 2.18 -2.43; Zn 68: 3.04 0.82 -1.02; Zn 51: -2.43 -0.70 2.24; Ga 25: 0.55 -2.98 -1.63; O 108: 1.92 1.09 -2.68; O 142: 0.28 3.67 -1.16; Zn 54: 1.21 -0.54 -3.62; O 144: 0.50 -2.69 2.79; O 113: -3.38 -0.31 -2.02; Zn 63: 3.43 -0.93 1.76", "about_this_form": ["This form came from a search for H on metal, which usually isn't the lowest at this charge: in r²SCAN a hydroxyl beside a metal–metal bond is often lower."], "nuclei": [{"nucleus": "²H of atom 154", "is": "an H on metal", "neighbours_(and_how_many_O_each_metal_has)": "Zn at 1.62 Å (3 O), Zn at 1.83 Å (4 O); nearest O at 2.60 and 2.64 Å", "C_Q_MHz": {"r²SCAN": 0.047, "LAK": 0.048, "HSE06": 0.048}, "η": {"r²SCAN": 0.76, "LAK": 0.76, "HSE06": 0.77}}, {"nucleus": "¹⁷O of atom 148", "is": "the most changed O within 4 Å", "neighbours_(and_how_many_O_each_metal_has)": "Ga at 1.84 Å (4 O), Zn at 1.91 Å (4 O), Zn at 2.07 Å (4 O)", "from_the_defect_Å": 2.6, "in_the_perfect_film": "Ga at 1.94 Å (4 O), Zn at 1.98 Å (4 O), Zn at 2.10 Å (5 O), Zn at 2.10 Å (4 O)", "moved_from_there_Å": 0.31, "in_the_perfect_film_in_r²SCAN": {"C_Q_MHz": 5.78, "η": 0.5}, "C_Q_MHz": {"r²SCAN": 4.56, "LAK": 4.22, "HSE06": 4.75}, "η": {"r²SCAN": 0.09, "LAK": 0.09, "HSE06": 0.11}}, {"nucleus": "⁶⁷Zn of atom 40", "is": "the nearest metal to an H on metal", "neighbours": "O at 1.93, 2.03 and 2.32 Å; H at 1.62 Å; nearest metal Zn at 2.79 Å", "from_the_defect_Å": 1.62, "in_the_perfect_film": "O at 1.93, 1.97, 2.10, 2.14 and 2.41 Å; nearest metal Zn at 2.72 Å", "moved_from_there_Å": 0.42, "in_the_perfect_film_in_r²SCAN": {"C_Q_MHz": 18.0, "η": 0.71}, "C_Q_MHz": {"r²SCAN": 31.3, "LAK": 32.1, "HSE06": 32.1}, "η": {"r²SCAN": 0.67, "LAK": 0.67, "HSE06": 0.7}}], "other_atoms_within_4_Å": {"columns": "the atom (and its neighbours), its distance from the defect in Å, C_Q in MHz in the perfect film in r²SCAN, the same here in r²SCAN, LAK and HSE06, and η here in r²SCAN", "rows": ["Zn 59 (4 O and 1 H, was 4 O) 1.83 -25.2 -11.3 -11.2 -11.4 0.96", "Ga 7 (4 O) 2.53 18.3 -21.1 -21.4 -22.1 0.11", "O 116 (Ga2Zn2, was GaZn2) 2.64 4.88 -2.24 -2.14 -2.36 0.54", "O 109 (GaZn2) 2.72 5.19 5.32 4.96 5.47 0.05", "O 117 (Zn4) 2.74 -1.71 -1.30 -1.31 -1.28 0.92", "O 124 (GaZn2) 2.81 -4.59 -5.19 -4.95 -5.36 0.78", "O 114 (Ga2Zn) 2.93 4.03 4.69 4.38 4.90 0.25", "Zn 61 (4 O) 3.07 20.0 23.6 24.1 23.9 0.44", "O 137 (Ga2Zn, was Ga2Zn2) 3.09 -2.68 -3.03 -2.85 -3.20 0.86", "O 149 (GaZn2, was GaZn3) 3.21 2.87 3.20 3.03 3.32 0.70", "Zn 50 (4 O) 3.29 -15.6 -15.5 -15.7 -16.3 0.42", "Zn 68 (4 O) 3.31 19.0 18.5 18.8 18.8 0.59", "Zn 51 (4 O) 3.38 21.3 19.4 19.7 19.6 0.71", "Ga 25 (4 O) 3.44 13.9 15.7 15.6 16.3 0.30", "O 108 (Zn4) 3.48 0.88 1.03 0.97 1.06 0.18", "O 142 (GaZn3) 3.86 -2.03 -1.83 -1.75 -1.95 0.80", "Zn 54 (4 O) 3.86 16.7 -17.4 -17.7 -18.1 0.68", "O 144 (InGa2Zn) 3.91 2.78 3.23 3.00 3.40 0.56", "O 113 (GaZn3) 3.94 2.94 2.78 2.57 2.90 0.63", "Zn 63 (4 O) 3.96 17.4 -12.5 -12.7 -13.0 0.96"]}, "run_times": ["r²SCAN ground state, with core levels and field gradients, in VASP, 2 runs (154 to 155 atoms): 434 to 628 s each on 16 vCPUs (Intel Xeon).", "LAK ground state, with core levels and field gradients, in VASP (155 atoms): 541 s on 16 vCPUs (Intel Xeon).", "HSE06 ground state, with core levels and field gradients, in VASP (155 atoms): 1,956 s on 16 vCPUs (AMD EPYC)."]}